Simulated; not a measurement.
{"formula": "Ca4Au5Zn2", "space_group": "P2/m", "property": "Mössbauer parameters", "of": {"nucleus": "197Au"}, "method": {"name": "r²SCAN", "program": "dft", "known_error": "Those of linear gold(I) were 11 to 38% too small, and those of square-planar gold(III) up to 1.9 mm/s off, most of all where the measured one is near zero."}, "notes": ["Spin–orbit coupling is left out, which can move the gradients at and beside Au. In our tests it moved some heavy elements' by next to nothing, and Bi's in Bi₂Se₃ by over half.", "The line was fitted to shifts from −1.47 to +2.45 mm/s, so one outside that range may be further off."], "structure": {"cell": {"a": 7.399, "b": 4.01, "c": 8.441, "beta": 90.99}, "sites": [["Ca", "2m", 0.2248, 0, 0.372], ["Ca", "2m", 0.2735, 0, 0.8742], ["Au", "1b", 0, 0.5, 0], ["Au", "2n", 0.0853, 0.5, 0.6515], ["Au", "2n", 0.3701, 0.5, 0.1279], ["Zn", "2n", 0.4272, 0.5, 0.6271]], "relaxed_in": "r²SCAN", "starting_structure": "a calculated one from the Alexandria database"}, "values": {"sites": {"Au1": {"isomer_shift_mm_per_s": null, "quadrupole_splitting_mm_per_s": 3.22, "Vzz_1e21_V_per_m2": 28.7, "asymmetry": 0.61, "Vzz_axis": "along b"}, "Au2": {"isomer_shift_mm_per_s": null, "quadrupole_splitting_mm_per_s": 2.7, "Vzz_1e21_V_per_m2": 24.0, "asymmetry": 0.6, "Vzz_axis": "along b"}, "Au3": {"isomer_shift_mm_per_s": null, "quadrupole_splitting_mm_per_s": 2.74, "Vzz_1e21_V_per_m2": 23.9, "asymmetry": 0.72, "Vzz_axis": "along b"}}}, "ground_state": {"method": "r²SCAN", "program": "dft", "energy_above_hull_meV_per_atom": 70, "magnetic_order": "none"}, "notes_on_the_results": {"notes": ["The parameters are for atoms at rest. Velocities are for the γ ray of 77.3 keV. The splitting has the sign of eQVzz, for the ground level's tabulated quadrupole moment Q of +547 mb (Stone, IAEA, INDC(NDS)-0833, 2021). A site's number counts its element's sites in the structure's order.", "At Au1 the isomer shift comes out as +4.45 mm/s.", "At Au2 the isomer shift comes out as +5.65 mm/s.", "At Au3 the isomer shift comes out as +5.89 mm/s.", "By Löwdin's projections in the DFT code, Au1's d orbitals hold 9.73 electrons, and dxy + dx²−y² − (dxz + dyz)/2 − dz² is −0.03, with z along the axis of Vzz; Au2's d orbitals hold 9.72 electrons, and dxy + dx²−y² − (dxz + dyz)/2 − dz² is −0.01, with z along the axis of Vzz; Au3's d orbitals hold 9.73 electrons, and dxy + dx²−y² − (dxz + dyz)/2 − dz² is −0.01, with z along the axis of Vzz. These counts move charge from anions to cations, so they compare only between sites with like neighbours, and to about 0.03 electron. A positive imbalance makes Vzz more positive, but uneven p orbitals, which aren't counted, often outweigh it.", "The isomer shift is against a source in Pt, from the density at the nucleus by a straight line that is fitted to the measured shifts of 12 sites. It misses those by nearly a fifth of their range, so the shift isn't given as a value."]}, "run_times": {"this_property": ["r²SCAN single point with electric field gradients (11 atoms, 756 k-points): 1.7 min on 4 vCPUs (Intel Xeon).", "r²SCAN single point with electric field gradients on a coarser k-mesh as a check (11 atoms, 360 k-points): 2.0 min on 4 vCPUs (Intel Xeon).", "r²SCAN single point (11 atoms, 360 k-points): 16 s on 16 vCPUs (AMD EPYC).", "Together these used 19 vCPU-minutes."]}}